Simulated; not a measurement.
{"formula": "Mg6Pd", "space_group": "Cmcm", "property": "surface energy and work function", "of": {"face": "(0 0 1)", "terminations": ["half a plane of Mg, with 2 Mg at 0.81 Å beneath it as cut", "half a plane of Mg, with Mg2Pd at 1.52 Å beneath it as cut"]}, "method": {"name": "r²SCAN on a slab", "program": "dft", "known_error": "In our r²SCAN tests, work functions were 0.2 eV too low on average and up to 0.7 (37 faces of 16 crystals), and five elements' mean surface energies within 21% of measurement; compounds' are untested."}, "notes": ["The surface stress is rough: in our test on one face of a metal, it went from 0.8 to 1.9 N/m with the mesh and the thickness.", "The cut leaves half of one plane on each side, and a face that ends in a whole plane can have very different values.", "The cut breaks 38.6 Mg–Mg (2.89 to 3.51 Å) and 8.0 Mg–Pd (2.71 to 2.77 Å) bonds per nm², for the two new faces together.", "The slab's two sides differ, so its energy and stress are their means, and any pair of numbers is in the order of the terminations.", "The slab is bare and stoichiometric. A learned potential (PET-OMat) chose its cut and starting positions, from which r²SCAN relaxed it, with its middle held. A reconstruction may have been missed, and no other thickness was tried."], "values": {"mean_surface_energy_J_per_m2": 0.96, "work_function_eV": [3.74, 3.66], "mean_tensile_surface_stress_averaged_over_directions_N_per_m": 0.8, "outer_atoms_move_out_from_slab_middle_A": [{"Mg": -0.32}, {"Mg": -0.19}]}, "structure": {"cell": {"a": 8.455, "b": 7.361, "c": 9.305}, "sites": [["Mg", "8e", 0.1752, 0, 0], ["Mg", "8f", 0, 0.3372, 0.0872], ["Mg", "8g", 0.1829, 0.7083, 0.25], ["Pd", "4c", 0, 0.0319, 0.25]], "relaxed_in": "r²SCAN", "starting_structure": "a calculated one from the Alexandria database", "slab": {"atoms": 56, "thickness_A": 18.6, "surface_cell": {"a": 5.61, "b": 11.21, "gamma": 82.1}}}, "ground_state": {"method": "r²SCAN", "program": "dft", "energy_above_hull_meV_per_atom": 6, "magnetic_order": "none"}, "notes_on_the_results": {"notes": ["Another cut of this face gives 0.94 J/m², as the mean of its two sides.", "Another cut of this face gives 0.99 J/m²."]}, "run_times": {"this_property": ["The learned potential PET-OMat, first guess at the structure, which DFT may not use (14 atoms): 27 s on 4 vCPUs (AMD EPYC).", "The learned potential PET-OMat, screening and relaxations of candidate slabs, 3 runs (at most 112 atoms): from 46 s (1 face) to 3.6 min (13 faces) on 16 vCPUs, summing to 5.8 min.", "r²SCAN relaxation in a fixed cell, 5 runs (cell with vacuum, 4 steps): from 22 s (28 atoms, 49 k-points) to 63 s (56 atoms, 28 k-points) on 16 vCPUs, summing to 3.4 min.", "r²SCAN single point, 10 runs: from 10 s (14 atoms, 700 k-points) to 91 s (42 atoms, 50 k-points, cell with vacuum) on 16 vCPUs, summing to 8.9 min.", "Together these used 4.9 vCPU-hours.", "These runs were for 5 cuts of its faces together."]}}